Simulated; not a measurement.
{"material": "amorphous SiO₂/largely crystalline HfO₂ with an oxide layer of 75% P and 25% Dy", "family": "dipole layers between amorphous silica and largely crystalline hafnia", "design": {"dopant": "Dy", "codopant": "P", "share": 75}, "added_cations_1e14_per_cm2": {"Dy": 1.81, "P": 5.44}, "method": "Learned potentials made this structure. NEP89 quenched the two films, and PET-MAD relaxed them, and then, with every mass set to 25 u, melted the middle of the stack at 5000 K, held it at 3200 K for 4.5 ps, cooled it to 1400 K in 9 ps and then to 100 K, and relaxed it. r²SCAN in our DFT code at 500 eV (PAW, Γ point, dipole correction) then relaxed it for up to 12 steps, towards 0.12 eV/Å. Atoms tagged 0 stayed where the potentials put them, and those tagged 2 moved as one body. The undoped stacks' and crystalline oxides' values were calculated beforehand in our DFT code, with the same PAW files. A threshold shift is the vacuum step of a blank, which is the same stack with a layer of HfO₂, less this stack's. The learned potential is poor for open 4f shells, so it melted Y in place of Dy, and only the DFT relaxation tells the two apart. There Dy is trivalent, with its 4f electrons held in the core, so their levels are left out of the gap. In trials with P alone, no chain of bonds joined the silica to the hafnia in 3 of 16 cells. The shift of such a cell is that of two separate faces with the oxide between them, and not of a bonded gate stack.", "check_against_measurements": "This method missed its check: for six elements, differences between mean shifts were 0.32 V off, where 0.25 was allowed and predicting no change gives 0.44. That supports a large change's direction, and not its size. The other quantities are unchecked. Measured with Dy alone, in other stacks: about −0.25 V from a 1 nm cap, of which an unknown share reached the interface (Van Elshocht et al., Journal of Vacuum Science and Technology B 27, 209, 2009). No measured shift was compared for P.", "limits": "There is no silicon channel, gate metal or fixed charge, and the layer was put at the interface by hand. The potentials have no explicit long-range electrostatics. PET-MAD's energies favour large dipoles more than r²SCAN's do, so it probably exaggerates differences between layers. The slab's free faces can set its gap. The melt's height is fixed by an assumed volume for each oxide, which the added thickness mostly repeats.", "note": "This is one small glass. Its step scatters from glass to glass by 0.6 to 1.2 V, depending on the layer, so only the mean of many is a prediction. A state's shares are as our DFT code divides it among the atoms, and another division would give other shares.", "caution": "Some of these results are doubtful; see the notes after them.", "zero_of_the_shifts": "The blank only adds HfO₂ to HfO₂, which should shift nothing, yet its vacuum step lies 0.26 ± 0.05 V from that of the stack with no layer, for an unknown cause. So the zero of these shifts is unsure by about that much, and those from the blank were mostly more negative than the measured ones.", "threshold_shift_of_all_cells_V": {"mean": -0.463, "standard_error": 0.103, "cells": 126, "mean_from_the_stack_with_no_layer": -0.189}, "r2SCAN": {"vacuum_step_hafnia_less_silica_eV": -3.042, "slab_gap_eV": 3.228, "highest_filled_state_shares": {"O": 0.94, "Si": 0.01, "Hf": 0.0, "P": 0.05, "Dy": 0.0}, "lowest_empty_state_shares": {"O": 0.4, "Si": 0.0, "Hf": 0.6, "P": 0.0, "Dy": 0.0}, "threshold_shift_V": 1.628, "largest_force_left_eV_per_angstrom": 0.109, "dopants": {"Dy": {"effective_coordination_number": 4.59, "oxygen_bond_angstrom": 2.209, "share_of_its_oxygens_on_Si": 0.3, "share_of_its_oxygens_on_Hf": 0.5}, "P": {"effective_coordination_number": 3.86, "oxygen_bond_angstrom": 1.539, "share_of_its_oxygens_on_Si": 0.17, "share_of_its_oxygens_on_Hf": 0.57}}, "Si_O_Si_bridges": 44, "oxygens_on_one_Si": 8, "O_O_bonds": 0}, "structure_from_the_learned_potentials": {"cell_angstrom": [10.5, 10.5, 30.0], "elements": "O O O O O Si Si O Si Si Si O Si Si O O O Si O Si Si O O Si Si Si O O O O O Si O O O O O O O O Si O O O Si O O O O O O O O Si O O O Si Si O Si Si Si O Si O Si O O O O O Hf O O O Hf O Hf O O O O O O O Hf O O O Hf Hf O O O O Hf O O O O O O Hf Hf O Hf O Hf O O Hf O O Hf Hf O O Hf O Hf O Hf O Hf O Hf O O Hf O Hf O O Hf O O O O O O O Hf Hf O O O O P O O O O P Dy O O O P O O O P O P P O Dy O O", "tags": "10101100000011110010110100110001001100111010000101011100101101001011011021122222121211221221222121211111111222211122211221121112221212122121121111111111111111111111111111", "positions_angstrom": [[9.913, 7.657, 10.62], [6.463, 9.793, 5.205], [8.419, 6.224, 12.136], [7.145, 3.904, 5.586], [6.109, 5.013, 12.276], [9.352, 0.873, 8.987], [5.062, 9.721, 6.043], [4.737, 3.018, 6.129], [2.286, 0.317, 6.122], [1.471, 7.931, 7.391], [6.609, 5.971, 8.478], [3.157, 4.156, 7.859], [2.095, 5.671, 11.811], [9.712, 6.147, 11.18], [1.299, 8.178, 8.968], [2.693, 4.64, 12.912], [5.326, 6.929, 8.103], [5.747, 4.28, 6.32], [2.748, 7.104, 12.058], [3.699, 2.698, 7.318], [0.422, 8.835, 10.158], [4.926, 3.636, 10.626], [3.79, 0.089, 5.486], [2.78, 4.876, 14.527], [8.681, 3.822, 6.154], [6.807, 9.943, 8.472], [10.037, 10.124, 9.755], [4.16, 9.099, 11.305], [4.597, 8.189, 5.933], [6.177, 4.528, 7.871], [0.676, 4.201, 8.498], [4.06, 2.345, 10.085], [8.748, 3.639, 7.773], [8.982, 10.395, 5.266], [0.494, 5.702, 12.04], [6.786, 6.111, 10.046], [1.889, 9.407, 6.834], [8.011, 6.479, 7.757], [9.761, 2.279, 9.691], [7.714, 0.709, 8.969], [2.141, 4.16, 9.148], [4.516, 2.015, 8.537], [2.738, 6.421, 14.932], [9.978, 0.842, 7.482], [9.97, 1.032, 5.866], [5.452, 10.163, 7.582], [8.366, 7.775, 5.443], [2.5, 2.78, 9.967], [2.732, 6.909, 7.139], [1.477, 9.283, 11.297], [0.962, 0.732, 5.258], [4.926, 0.694, 13.956], [4.276, 1.262, 11.26], [2.778, 8.706, 12.078], [9.45, 2.54, 5.506], [2.49, 1.681, 6.996], [6.248, 7.721, 12.031], [7.912, 9.303, 5.784], [5.775, 9.056, 11.249], [6.381, 9.06, 9.747], [9.066, 6.73, 6.498], [6.9, 6.308, 11.643], [4.341, 6.862, 6.794], [4.889, 5.607, 5.889], [5.38, 1.084, 12.476], [9.337, 5.275, 5.816], [9.701, 3.783, 9.071], [2.724, 1.078, 15.935], [0.046, 7.358, 6.828], [2.378, 5.322, 10.242], [9.43, 5.049, 10.03], [7.828, 9.237, 7.418], [9.541, 9.36, 23.255], [10.127, 6.753, 19.176], [0.648, 3.062, 17.324], [0.154, 0.61, 22.976], [6.873, 7.61, 24.346], [5.722, 2.36, 24.785], [4.282, 2.358, 23.266], [2.913, 9.352, 24.728], [4.048, 5.907, 21.028], [0.469, 5.861, 24.791], [7.023, 4.6, 16.542], [5.722, 5.864, 24.785], [6.176, 0.437, 19.661], [9.264, 2.407, 20.932], [6.874, 4.111, 24.351], [2.912, 5.855, 24.739], [4.018, 9.394, 21.145], [0.155, 4.108, 22.979], [9.539, 2.36, 23.258], [2.751, 7.817, 20.732], [2.876, 0.609, 22.78], [5.402, 4.108, 22.97], [2.913, 2.351, 24.744], [7.562, 6.714, 17.766], [9.54, 5.86, 23.254], [3.888, 2.366, 21.192], [0.47, 2.358, 24.795], [8.295, 3.682, 18.604], [1.383, 4.094, 15.231], [3.785, 0.682, 18.987], [9.332, 9.144, 18.095], [5.216, 2.322, 19.627], [10.382, 2.275, 19.089], [6.441, 6.791, 15.413], [8.28, 7.836, 19.463], [5.403, 7.606, 22.96], [4.285, 5.856, 23.265], [2.879, 7.596, 22.78], [8.161, 2.364, 24.723], [5.454, 6.306, 19.579], [6.709, 2.423, 21.045], [5.191, 6.064, 17.521], [1.622, 7.606, 24.365], [1.62, 4.105, 24.371], [8.13, 4.11, 22.766], [1.458, 2.149, 20.408], [2.549, 3.928, 20.609], [8.129, 0.614, 22.766], [6.87, 0.611, 24.349], [7.337, 6.208, 20.432], [8.232, 0.394, 17.028], [8.161, 9.361, 24.716], [2.608, 0.428, 20.628], [8.696, 1.101, 18.808], [3.648, 10.201, 15.052], [2.877, 4.098, 22.787], [0.471, 9.358, 24.792], [4.286, 9.357, 23.257], [4.12, 9.068, 16.657], [1.622, 0.606, 24.367], [6.547, 10.008, 17.138], [0.158, 7.611, 22.971], [7.732, 4.155, 20.657], [5.722, 9.36, 24.779], [8.162, 5.864, 24.718], [8.673, 9.344, 20.782], [8.132, 7.608, 22.764], [6.275, 8.25, 19.411], [1.491, 9.303, 20.587], [5.4, 0.61, 22.964], [7.875, 0.712, 20.67], [5.07, 9.568, 18.442], [3.525, 3.568, 18.974], [1.795, 5.25, 17.35], [9.833, 5.13, 16.482], [0.701, 0.398, 18.514], [6.237, 3.647, 11.506], [8.145, 2.359, 16.448], [9.557, 5.442, 21.144], [3.779, 7.721, 19.016], [10.102, 10.456, 16.302], [0.209, 9.747, 17.558], [2.917, 7.164, 16.87], [0.547, 4.292, 19.586], [6.093, 2.616, 17.745], [5.911, 4.321, 19.756], [7.397, 3.347, 17.351], [2.741, 9.281, 13.585], [1.265, 8.715, 17.311], [3.925, 4.031, 15.261], [6.576, 6.171, 16.721], [6.358, 10.399, 11.964], [0.649, 4.512, 16.588], [0.144, 5.691, 20.098], [7.449, 3.426, 10.722], [3.03, 2.941, 16.803], [1.507, 6.052, 20.748], [6.044, 2.572, 12.632]]}, "structure_after_r2SCAN": {"cell_angstrom": [10.5, 10.5, 30.0], "elements": "O O O O O Si Si O Si Si Si O Si Si O O O Si O Si Si O O Si Si Si O O O O O Si O O O O O O O O Si O O O Si O O O O O O O O Si O O O Si Si O Si Si Si O Si O Si O O O O O Hf O O O Hf O Hf O O O O O O O Hf O O O Hf Hf O O O O Hf O O O O O O Hf Hf O Hf O Hf O O Hf O O Hf Hf O O Hf O Hf O Hf O Hf O Hf O O Hf O Hf O O Hf O O O O O O O Hf Hf O O O O P O O O O P Dy O O O P O O O P O P P O Dy O O", "tags": "10101100000011110010110100110001001100111010000101011100101101001011011021122222121211221221222121211111111222211122211221121112221212122121121111111111111111111111111111", "positions_angstrom": [[9.771, 7.638, 10.486], [6.463, 9.793, 5.205], [8.382, 6.224, 12.135], [7.145, 3.904, 5.586], [6.094, 4.963, 12.293], [9.354, 0.866, 8.983], [5.062, 9.721, 6.043], [4.737, 3.018, 6.129], [2.286, 0.317, 6.122], [1.471, 7.931, 7.391], [6.609, 5.971, 8.478], [3.157, 4.156, 7.859], [2.052, 5.63, 11.756], [9.647, 6.159, 11.132], [1.292, 8.169, 8.968], [2.488, 4.462, 12.805], [5.326, 6.929, 8.103], [5.747, 4.28, 6.32], [2.864, 6.969, 12.066], [3.699, 2.698, 7.318], [0.354, 8.784, 10.124], [4.918, 3.602, 10.644], [3.79, 0.089, 5.486], [2.467, 4.674, 14.414], [8.681, 3.822, 6.154], [6.807, 9.943, 8.472], [10.047, 10.128, 9.766], [4.092, 9.05, 11.235], [4.597, 8.189, 5.933], [6.177, 4.528, 7.871], [0.676, 4.201, 8.498], [4.045, 2.329, 10.074], [8.748, 3.639, 7.773], [8.982, 10.395, 5.266], [0.469, 5.839, 11.992], [6.773, 6.067, 10.052], [1.889, 9.407, 6.834], [8.011, 6.479, 7.757], [9.774, 2.266, 9.691], [7.717, 0.702, 8.982], [2.137, 4.143, 9.126], [4.516, 2.015, 8.537], [2.355, 6.214, 14.799], [9.978, 0.842, 7.482], [9.97, 1.032, 5.866], [5.452, 10.163, 7.582], [8.366, 7.775, 5.443], [2.49, 2.772, 9.96], [2.732, 6.909, 7.139], [1.384, 9.084, 11.335], [0.962, 0.732, 5.258], [4.788, 0.7, 13.959], [4.232, 1.225, 11.241], [2.752, 8.566, 12.019], [9.45, 2.54, 5.506], [2.49, 1.681, 6.996], [6.174, 7.676, 12.018], [7.912, 9.303, 5.784], [5.714, 9.012, 11.23], [6.367, 9.069, 9.756], [9.066, 6.73, 6.498], [6.855, 6.271, 11.644], [4.341, 6.862, 6.794], [4.889, 5.607, 5.889], [5.298, 1.05, 12.48], [9.337, 5.275, 5.816], [9.707, 3.762, 9.061], [2.347, 0.847, 15.75], [0.046, 7.358, 6.828], [2.355, 5.319, 10.199], [9.403, 4.997, 10.048], [7.828, 9.237, 7.418], [8.853, 9.193, 23.034], [9.543, 6.618, 18.99], [0.132, 2.926, 17.134], [-0.534, 0.444, 22.755], [6.185, 7.443, 24.125], [5.034, 2.193, 24.565], [3.594, 2.192, 23.045], [2.225, 9.185, 24.507], [3.4, 5.724, 20.835], [-0.219, 5.694, 24.57], [6.523, 4.511, 16.349], [5.034, 5.697, 24.565], [5.578, 0.287, 19.482], [8.649, 2.247, 20.717], [6.186, 3.944, 24.13], [2.224, 5.688, 24.518], [3.36, 9.236, 20.911], [-0.533, 3.942, 22.758], [8.851, 2.194, 23.037], [2.103, 7.652, 20.513], [2.188, 0.442, 22.56], [4.714, 3.942, 22.749], [2.225, 2.184, 24.524], [7.109, 6.691, 17.452], [8.852, 5.694, 23.033], [3.254, 2.208, 20.978], [-0.218, 2.191, 24.574], [7.714, 3.533, 18.396], [1.032, 3.907, 15.096], [3.178, 0.54, 18.789], [8.789, 9.031, 17.887], [4.609, 2.165, 19.436], [9.781, 2.152, 18.857], [5.88, 6.685, 15.183], [7.695, 7.694, 19.196], [4.715, 7.44, 22.739], [3.597, 5.69, 23.044], [2.191, 7.43, 22.559], [7.473, 2.197, 24.502], [4.842, 6.136, 19.394], [6.107, 2.256, 20.832], [4.727, 5.958, 17.349], [0.934, 7.439, 24.144], [0.932, 3.938, 24.15], [7.442, 3.943, 22.546], [0.826, 2.018, 20.216], [1.937, 3.79, 20.39], [7.441, 0.448, 22.545], [6.182, 0.444, 24.128], [6.765, 6.033, 20.13], [7.686, 0.251, 16.742], [7.473, 9.194, 24.495], [1.926, 0.276, 20.371], [8.107, 0.955, 18.546], [3.507, 10.107, 14.958], [2.189, 3.931, 22.566], [-0.217, 9.191, 24.572], [3.598, 9.19, 23.036], [3.657, 8.877, 16.554], [0.934, 0.44, 24.146], [5.992, 9.921, 17.01], [-0.53, 7.444, 22.75], [7.125, 3.985, 20.432], [5.034, 9.193, 24.558], [7.474, 5.697, 24.497], [8.075, 9.198, 20.576], [7.444, 7.441, 22.543], [5.69, 8.071, 19.238], [0.842, 9.121, 20.367], [4.712, 0.444, 22.743], [7.294, 0.559, 20.43], [4.493, 9.406, 18.319], [2.923, 3.415, 18.777], [1.22, 5.173, 17.2], [9.355, 4.941, 16.139], [0.173, 0.273, 18.377], [6.224, 3.596, 11.526], [7.539, 2.224, 16.235], [8.931, 5.272, 20.932], [3.182, 7.518, 18.834], [9.629, 10.378, 16.141], [-0.325, 9.636, 17.391], [2.339, 7.08, 16.675], [-0.079, 4.149, 19.37], [5.487, 2.545, 17.556], [5.286, 4.163, 19.606], [6.805, 3.223, 17.135], [2.695, 9.12, 13.537], [0.721, 8.59, 17.179], [3.55, 3.811, 15.21], [6.07, 6.086, 16.494], [6.259, 10.327, 12.032], [0.175, 4.375, 16.371], [-0.475, 5.536, 19.902], [7.449, 3.36, 10.777], [2.484, 2.715, 16.634], [0.87, 5.884, 20.583], [5.996, 2.518, 12.649]]}, "notes_on_the_results": {"known_limit": "Where our DFT code holds a lanthanide's 4f shell in the core, it uses pslibrary's PAW files with an added f projector. That projector was set by agreement with VASP, so a repeat in VASP isn't wholly independent. "}, "run_times": ["melt and quench of 2 cells with the learned potential PET-MAD, 64 runs (170 atoms): 3,767 to 6,128 s each on 4 vCPUs (AMD EPYC).", "r²SCAN relaxation in our DFT code, 128 runs (170 atoms): 126 to 942 s each on 16 vCPUs (AMD EPYC, Intel Xeon).", "HSE06 single point in our DFT code, 4 runs (170 atoms): 458 to 932 s each on 16 vCPUs (AMD EPYC, Intel Xeon)."]}